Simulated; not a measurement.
{"material": "amorphous Si₈₃Ge₁₇ oxide", "family": "silicate glasses and oxynitrides", "design": {"base": "Si", "second": "Ge", "second_percent": 17, "third": null, "third_percent": 0, "fourth": null, "fourth_percent": 0, "nitrogen": 0}, "nominal_atomic_percent": {"Ge": 5.67, "O": 66.67, "Si": 27.67}, "method": "One cell of this glass, which learned potentials quenched from the melt and DFT then relaxed. One cell's values scatter about the glass's. Springs kept the hot anions from pairing. So fast a quench leaves more disorder than a real glass has, and the composition may really crystallise or unmix. VASP then calculated the cells in r²SCAN+rVV10 at one k-point, without spin. A cell counts as relaxed if no force is over 0.15 eV/Å. A learned potential proposes how the ions follow a strain or a field, and directions in which it slides are pinned. That can leave one cell's modulus a fifth too high. The moduli are Voigt's averages, an upper bound. Neighbours are counted within 1.32 times the cation's usual distance to its three nearest anions, and their means are over the cations. The mean bond length averages each kind of bond's median. The formation energy is from the elements' crystals and molecules, whose runs had their own cutoff and k-meshes, with no correction. The electrons' responses are plain r²SCAN's. The spectrum is of independent electrons on a finer mesh, with the empty bands raised by HSE06's shift. Tauc's line is fitted where α is 30,000 to 100,000 per cm, and no gap is given where it ends well below the cells' lowest transitions. The index is at 633 nm, from ε∞ in a finite field, with that spectrum's dispersion.", "check_against_measurements": {"summary": "Against measurements on dense films and bulk glasses of oxides and oxynitrides, this method's mean error, and its root-mean-square error in a change, were: density 1% low and 5% (45 cases); Young's modulus 18% low and 21% (29 cases); index 1% high and 3% (34 cases); dielectric constant κ 3% low and 37% (76 cases); Tauc gap 13% low and 23% (31 cases, and 1 with no value). Over amorphous materials of all sorts, they were 1% high and 2% for 50 bond lengths, and 1% high and 13% for 53 coordination numbers. No formation energy or thermal conductivity was compared.", "properties": {"density": {"bar": "met", "least_change_taken_as_resolved": "12%"}, "Young's modulus": {"bar": "missed, with an error in a change of 21% (23% among films), against a bar of 11% and 64% for predicting no change", "least_change_taken_as_resolved": "26%"}, "refractive index": {"bar": "missed, with an error in a change of 4.1% among films, against a bar of 3.5% and 19% for predicting no change", "least_change_taken_as_resolved": "7%"}, "dielectric constant κ": {"bar": "missed, with an error in a change of 37% (45% among films), against a bar of 15% and 90% for predicting no change", "least_change_taken_as_resolved": "57%"}, "Tauc gap": {"bar": "missed, with an error in a change of 23%, against a bar of 9% and 39% for predicting no change", "least_change_taken_as_resolved": "26%"}, "mean bond length": {"bar": "missed, with an error in a change of 2.7% among films, against a bar of 2% and 22% for predicting no change", "least_change_taken_as_resolved": "4%"}, "mean coordination number": {"bar": "missed, with an error in a change of 13% (15% among films), against a bar of 10% and 69% for predicting no change", "least_change_taken_as_resolved": "17%"}}}, "atoms_in_the_cell": {"Ge": 5, "O": 66, "Si": 28}, "density_g_per_cm3": 2.618, "youngs_modulus_gpa": 68.471, "mean_coordination": 4.03, "mean_bond_length_angstrom": 1.642, "formation_energy_ev_per_atom": -2.762, "bulk_modulus_gpa": 39.414, "shear_modulus_gpa": 28.283, "failures": [], "structure_from_the_learned_potential": {"cubic_cell_side_angstrom": 11.206, "positions_angstrom": {"Ge": [[2.207, 6.87, 1.362], [3.359, 1.198, 0.324], [10.283, 7.559, 4.767], [1.245, 4.745, 10.716], [8.505, 1.405, 1.261]], "O": [[2.177, 7.519, 3.034], [6.401, 6.64, 2.077], [8.7, 6.473, 8.937], [10.399, 9.791, 0.318], [1.432, 8.393, 0.768], [8.208, 4.507, 10.718], [10.108, 6.794, 3.212], [1.024, 9.439, 9.572], [1.055, 4.691, 6.36], [4.721, 2.506, 4.885], [1.597, 0.985, 0.683], [1.319, 3.505, 0.804], [2.968, 10.955, 8.803], [10.123, 6.199, 5.814], [2.833, 9.67, 4.525], [9.733, 4.607, 1.811], [8.327, 9.672, 9.781], [3.014, 2.153, 7.675], [10.901, 1.834, 7.004], [5.001, 11.078, 4.091], [0.44, 4.614, 3.808], [0.028, 6.28, 8.184], [4.663, 6.746, 7.58], [10.578, 7.622, 10.283], [5.471, 8.665, 0.741], [9.93, 8.504, 7.733], [6.372, 1.97, 3.099], [0.106, 2.051, 2.67], [8.947, 8.571, 5.252], [0.569, 8.421, 4.934], [5.205, 4.54, 6.353], [5.638, 4.185, 1.498], [9.967, 2.395, 0.471], [6.931, 0.219, 8.176], [8.177, 11.042, 0.706], [4.117, 0.083, 6.423], [1.394, 2.414, 5.081], [4.848, 8.887, 5.945], [8.885, 10.795, 6.603], [8.308, 2.161, 7.149], [3.663, 2.235, 10.187], [2.284, 6.1, 10.839], [10.71, 4.733, 10.479], [6.733, 6.704, 10.674], [3.466, 8.715, 10.179], [8.103, 8.426, 0.921], [4.083, 4.365, 8.693], [5.269, 5.057, 3.837], [8.935, 1.192, 2.921], [6.828, 0.912, 5.516], [4.33, 1.944, 1.56], [9.687, 2.776, 4.893], [2.791, 8.616, 7.661], [0.727, 5.875, 1.538], [5.708, 9.697, 9.565], [7.365, 8.928, 7.512], [2.897, 7.225, 5.532], [2.984, 4.416, 4.682], [9.828, 4.195, 7.263], [3.823, 6.118, 1.706], [4.147, 10.873, 0.253], [1.647, 3.742, 9.322], [7.103, 2.265, 0.733], [1.598, 0.172, 6.594], [6.54, 5.104, 8.615], [10.919, 0.505, 4.691]], "Si": [[7.709, 0.701, 6.842], [7.551, 5.676, 9.732], [10.87, 5.473, 2.661], [3.845, 7.823, 6.704], [6.696, 7.601, 0.819], [1.461, 4.031, 4.943], [7.066, 9.917, 8.776], [5.2, 5.544, 2.288], [2.541, 9.392, 9.04], [2.95, 0.563, 7.405], [4.549, 4.124, 4.944], [0.567, 2.164, 1.156], [9.596, 4.164, 0.253], [10.093, 7.268, 8.788], [4.204, 10.201, 5.208], [3.094, 3.138, 8.965], [5.809, 2.606, 1.71], [10.201, 1.657, 3.804], [9.662, 2.772, 6.562], [8.803, 9.168, 6.758], [10.909, 5.349, 6.916], [8.791, 9.667, 0.129], [5.709, 1.309, 4.426], [0.633, 1.194, 5.855], [5.133, 5.208, 7.814], [2.117, 8.193, 4.452], [4.708, 9.51, 10.815], [0.332, 8.787, 10.892]]}}, "structure_relaxed_by_dft": {"cubic_cell_side_angstrom": 11.183, "positions_angstrom": {"Ge": [[2.2, 6.859, 1.353], [3.325, 1.193, 0.325], [10.26, 7.542, 4.764], [1.236, 4.737, 10.688], [8.463, 1.403, 1.262]], "O": [[2.132, 7.481, 3.038], [6.417, 6.62, 2.076], [8.689, 6.459, 8.917], [10.379, 9.801, 0.312], [1.429, 8.389, 0.773], [8.179, 4.503, 10.701], [10.084, 6.784, 3.206], [1.021, 9.424, 9.545], [1.073, 4.68, 6.35], [4.713, 2.494, 4.859], [1.564, 0.968, 0.677], [1.318, 3.488, 0.796], [2.976, 10.933, 8.789], [10.111, 6.184, 5.815], [2.837, 9.643, 4.504], [9.711, 4.582, 1.814], [8.315, 9.675, 9.752], [3.014, 2.148, 7.652], [10.883, 1.817, 7.002], [5.013, 11.048, 4.066], [0.44, 4.608, 3.802], [0.054, 6.274, 8.182], [4.663, 6.732, 7.567], [10.552, 7.618, 10.276], [5.468, 8.655, 0.761], [9.918, 8.488, 7.719], [6.368, 1.975, 3.069], [0.096, 2.056, 2.672], [8.927, 8.561, 5.243], [0.569, 8.407, 4.954], [5.19, 4.522, 6.34], [5.61, 4.185, 1.469], [9.945, 2.386, 0.468], [6.881, 0.215, 8.15], [8.131, 11.011, 0.725], [4.123, 0.081, 6.399], [1.39, 2.402, 5.072], [4.852, 8.862, 5.925], [8.865, 10.781, 6.609], [8.291, 2.16, 7.169], [3.65, 2.232, 10.168], [2.285, 6.092, 10.811], [10.678, 4.734, 10.451], [6.713, 6.704, 10.641], [3.453, 8.688, 10.17], [8.106, 8.399, 0.907], [4.071, 4.362, 8.68], [5.275, 5.04, 3.821], [8.904, 1.19, 2.92], [6.835, 0.927, 5.491], [4.296, 1.949, 1.564], [9.662, 2.77, 4.903], [2.795, 8.602, 7.641], [0.718, 5.858, 1.519], [5.69, 9.653, 9.551], [7.346, 8.903, 7.497], [2.899, 7.199, 5.519], [2.985, 4.402, 4.646], [9.828, 4.186, 7.275], [3.829, 6.147, 1.71], [4.138, 10.856, 0.255], [1.63, 3.734, 9.288], [7.066, 2.258, 0.699], [1.604, 0.156, 6.58], [6.535, 5.087, 8.589], [10.886, 0.491, 4.686]], "Si": [[7.685, 0.709, 6.835], [7.535, 5.668, 9.71], [10.846, 5.462, 2.653], [3.847, 7.804, 6.688], [6.693, 7.588, 0.819], [1.465, 4.019, 4.928], [7.04, 9.895, 8.759], [5.2, 5.541, 2.276], [2.54, 9.371, 9.024], [2.956, 0.558, 7.387], [4.546, 4.112, 4.923], [0.542, 2.159, 1.15], [9.57, 4.156, 0.249], [10.082, 7.254, 8.778], [4.21, 10.176, 5.183], [3.082, 3.132, 8.944], [5.779, 2.606, 1.685], [10.17, 1.653, 3.804], [9.645, 2.765, 6.573], [8.786, 9.152, 6.749], [10.906, 5.337, 6.917], [8.772, 9.658, 0.126], [5.713, 1.308, 4.398], [0.632, 1.178, 5.846], [5.126, 5.191, 7.8], [2.108, 8.171, 4.449], [4.696, 9.485, 10.808], [0.33, 8.787, 10.876]]}}, "run_times": ["melt and quench on the learned potential PET-MAD-S 1.6 (with VASP's single points, to correct its pressure), 6 runs (99 to 102 atoms): 3,957 to 9,775 s each on 4 vCPUs (AMD EPYC, Intel Xeon).", "r²SCAN+rVV10 relaxation in VASP, 6 runs (99 to 102 atoms): 420 to 980 s each on 16 vCPUs (AMD EPYC, Intel Xeon).", "r²SCAN response to a field in VASP, 4 runs (99 to 102 atoms): 1,135 to 2,369 s each on 16 vCPUs (AMD EPYC, Intel Xeon).", "r²SCAN+rVV10 force constants in VASP, 4 runs (99 to 102 atoms): 794 to 1,483 s each on 16 vCPUs (AMD EPYC, Intel Xeon).", "r²SCAN+rVV10 elastic constants in VASP, 6 runs (99 to 102 atoms): 1,588 to 2,518 s each on 16 vCPUs (AMD EPYC).", "HSE06 levels in VASP, 4 runs (99 to 102 atoms): 209 to 382 s each on 16 vCPUs (AMD EPYC).", "r²SCAN optical spectrum in VASP, 4 runs (99 to 102 atoms): 444 to 1,256 s each on 16 vCPUs (AMD EPYC, Intel Xeon).", "r²SCAN response to a field in VASP (again, by damped steps, as the Born charges had missed their sum rule), 2 runs (99 to 102 atoms): 1,109 to 1,747 s each on 16 vCPUs (AMD EPYC, Intel Xeon)."]}